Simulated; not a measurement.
{"formula": "V2CrGe6", "space_group": "C222", "property": "magnetic ground state among collinear orders", "method": {"name": "r²SCAN", "program": "dft", "known_error": "On metals of V to Ni other than oxides and halides in our tests, it told rightly whether a magnet has a net moment or is an antiferromagnet in 82 of 96, made strong magnets' net moments 14% too large on average, and gave moments to 13 of 22 that have no magnetic order. Its competing phases and elements may have used any of our builds. Put on one zero, their energies agreed within 0.13 meV per atom in nine of ten, but about one magnetic run in fifty ended in another state."}, "notes": ["The moments are spins alone, and a site's is that within a sphere whose radius is about 0.4 of its atom's shortest bond.", "A label such as Ge1 counts that element's sites, in the structure's order.", "Moments that are too large can reverse the polarisation's sign, as they do in iron.", "r²SCAN puts the magnetic metals Cr, Fe and Co too low in energy beside many of their compounds, so one that has been made can seem unstable, most of all where that element is among its competing phases.", "In our tests r²SCAN made most magnetic metals' net moments too large, a few by over half. A weak moment can be several times too large, and even a large one may not be real."], "caution": "Some of these results are doubtful; see the notes after them.", "values": {"magnetic_order": "ferromagnetic", "kind_of_order_is_decided_in_this_method": true, "net_moment_μB_per_formula_unit": 1.97, "magnetisation_T": 0.18, "site_moments_μB": {"V": -0.08, "Cr": 2.47, "Ge1": -0.06, "Ge2": -0.04}, "spin_polarisation_at_fermi_level_percent": -48, "list_of_orders": [{"order": "parallel spins", "energy_meV_per_magnetic_atom": 0}, {"order": "spins opposed in half of the Cr–Cr pairs at 4.75 Å, 1/4 at 4.79 Å and none at 6.63 Å", "energy_meV_per_magnetic_atom": 24}, {"order": "spins opposed in all of the Cr–Cr pairs at 4.75 Å, half at 4.79 Å and none at 6.63 Å", "energy_meV_per_magnetic_atom": 27}, {"order": "spins opposed in all of the Cr–Cr pairs at 4.75 Å, half at 4.79 Å and all at 6.63 Å", "energy_meV_per_magnetic_atom": 61}]}, "structure": {"cell": {"a": 4.746, "b": 8.313, "c": 6.626}, "sites": [["V", "4k", 0.25, 0.25, 0.6715], ["Cr", "2a", 0, 0, 0], ["Ge", "4g", 0, 0.3361, 0], ["Ge", "8l", 0.2497, 0.0855, 0.3355]], "relaxed_in": "r²SCAN", "starting_structure": "a calculated one from the Alexandria database"}, "ground_state": {"method": "r²SCAN", "program": "dft", "energy_above_hull_meV_per_atom": 120}, "notes_on_the_results": {"notes": ["By their coarse meshes of k-points, the list's energies can be several meV off.", "The polarisation is averaged over about 0.1 eV, and is negative since it favours the minority spin.", "This is the lowest state found from eight collinear starts. The list's distances and energies, per Cr, are from rougher runs with fewer k-points, on the structure relaxed from parallel spins. With the two compared states relaxed and with the full k-points, the best other state (spins opposed in all of the pairs at 4.75 Å, half at 4.79 Å and none at 6.63 Å) lies 22 meV per Cr higher. The list leaves out further states, from +69 up."]}}